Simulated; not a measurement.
{"formula": "La3Cd2Sb3O14", "space_group": "R-3m", "property": "orbital make-up of the electronic states", "method": {"name": "r²SCAN, with Löwdin's projections of the states", "program": "our DFT code", "known_error": "In our tests on 61 crystals, our DFT code and VASP agreed within 0.05 eV on a centre and 1 point on a share nine times in ten, but another choice of orbitals often changes a share by 10 to 60% of itself, and typically moves a centre by 0.1 eV, or by 0.3 for an early metal's d and 0.7 for a metal's p."}, "notes": ["Our DFT code projects the states on free atoms' orbitals, made orthogonal by Löwdin's method, and our own script averages over energy, so counts and shares are approximate.", "A shell's centre is the mean energy of the middle 80% of its filled states, over all its element's atoms, and its marks are the means around their 10% and 90% points. Its count includes its share of the bonds, so a formally empty shell has one too.", "What a shell has below the lowest energy that is counted, as in the 2s bands of N, O and F, is left out, so its count can be short.", "In our tests against measurement (in arXiv:1505.05245 and arXiv:2007.11150), r²SCAN put the d states of Zn and Cd 1.6 to 3.2 eV too high.", "Energies are from the valence-band top, and states are counted down to −12 eV, or −17 for Cd 4d and Sb 5s. A shell may have gaps between its marks, so its centre is a mean and needn't be a level. Weight in a distant band can pull a mark far out, and the centre too.", "The shares of the highest filled and the lowest empty state are means over any states that are degenerate with them. Those within 0.3 eV can differ, since a flatter band nearby can outweigh that state.", "The d shell of La is wide enough to take in part of the neighbours' states, so its weight in the filled states can be too high.", "The f shell of La is empty in the free atom, so its count is mixed in from other states, and its weight in the filled states depends much on the projection.", "These states are calculated without spin–orbit coupling, which would split Sb 5p.", "The remaining notes are on the crystal's structure and ground state.", "The gap in r²SCAN is typically 20 to 30% too narrow, by our tests."], "caution": "Some of these results are doubtful; see the notes after them.", "structure": {"cell": {"a": 7.631, "c": 17.996}, "sites": [["La", "9d", 0.5, 0, 0.5], ["Cd", "3a", 0, 0, 0], ["Cd", "3b", 0, 0, 0.5], ["Sb", "9e", 0.5, 0, 0], ["O", "6c", 0, 0, 0.1178], ["O", "18h", 0.1303, 0.8697, 0.6824], ["O", "18h", 0.1531, 0.8469, 0.441]], "relaxed_in": "r²SCAN", "starting_structure": "a guess, made by putting other elements into another crystal's structure, and relaxing or resizing it with learned potentials"}, "values": {"filled_shells": {"La 5d": {"electrons_per_atom": 1.1, "centre_eV": -2.39, "lower_mark_eV": -4.5, "upper_mark_eV": -1.0}, "La 4f": {"electrons_per_atom": 0.2, "centre_eV": -1.34, "lower_mark_eV": -3.4, "upper_mark_eV": -0.6}, "Cd 4d": {"electrons_per_atom": 9.9, "centre_eV": -6.13, "lower_mark_eV": -6.5, "upper_mark_eV": -4.3}, "Sb 5s": {"electrons_per_atom": 0.7, "centre_eV": -7.88, "lower_mark_eV": -9.1, "upper_mark_eV": -5.0}, "Sb 5p": {"electrons_per_atom": 1.1, "centre_eV": -4.48, "lower_mark_eV": -6.6, "upper_mark_eV": -2.6}, "O 2p": {"electrons_per_atom": 5.0, "centre_eV": -2.06, "lower_mark_eV": -5.2, "upper_mark_eV": -0.6}}, "shares_within_0.3_eV_of_the_valence_band_top_percent": {"O 2p": 88, "Cd 4d": 8, "La 4f": 1, "La 5d": 1, "the rest": 2}, "shares_within_0.3_eV_of_the_conduction_band_bottom_percent": {"Sb 5s": 29, "O 2p": 26, "La 5d": 1, "the rest": 43}, "shares_of_the_highest_filled_state_percent": {"O 2p": 91, "Cd 4d": 7, "La 5d": 1, "the rest": 2}, "shares_of_the_lowest_empty_state_percent": {"Sb 5s": 28, "O 2p": 23, "La 5d": 1, "the rest": 47}}, "ground_state": {"method": "r²SCAN", "program": "our DFT code", "energy_above_hull_meV_per_atom": 0, "magnetic_order": "none"}, "notes_on_the_results": {"notes": ["The rest of the states lies in shells that aren't named, such as most elements' outer s, or in no orbital, as between the atoms. At the conduction-band bottom it is so large that the named shells are a poor description. Most metals' empty p shells aren't projected on, so their neighbours' counts and shares take in part of that weight."]}, "run_times": {"this_property": ["Our DFT code, r²SCAN single point with density of states (22 atoms, 4×4×4 k-mesh, 9×9×9 k-mesh for the density of states): 36 s on 16 vCPUs (Intel Xeon)."]}}